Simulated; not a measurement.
{"formula": "NaSr3RhO6", "space_group": "R-3c", "property": "magnetic moments under pressure", "method": {"name": "r²SCAN, from cells of slightly less and more volume with the shape and atoms relaxed, at 0 K", "program": "dft", "known_error": "In our tests of r²SCAN on three strongly magnetic metals, the net moment's fall with pressure was within 12% of the measured one in two of them, but three times too small in YFe₂, and in 29 crystals whose d ln m/d ln V was 1 or more, another meta-GGA found no magnetic order in half, and typically differed by a factor of two in the rest."}, "notes": ["The remaining notes are on the crystal's structure and ground state.", "Without a U, r²SCAN can turn an insulating oxide or halide with moments into a metal.", "r²SCAN can give a metal moments that are too large, or that the real one lacks, and can choose the wrong order."], "caution": "The crystal's structure or ground state is in some doubt; see the notes after the results.", "structure": {"cell": {"a": 9.604, "c": 11.505}, "sites": [["Na", "6a", 0, 0, 0.25], ["Sr", "18e", 0.36, 0, 0.25], ["Rh", "6b", 0, 0, 0], ["O", "36f", 0.0229, 0.1784, 0.4]], "relaxed_in": "r²SCAN", "starting_structure": "a guess, made by putting other elements into another crystal's structure, and relaxing or resizing it with learned potentials"}, "values": {"log_moment_slope_with_log_volume": 0.08, "hydrostatic_bulk_modulus_GPa": 103}, "ground_state": {"method": "r²SCAN", "program": "dft", "energy_above_hull_meV_per_atom": 0, "magnetic_order": "ferromagnetic", "kind_of_order_is_decided_in_this_method": false}, "notes_on_the_results": {"notes": ["With 2% less and more volume (steps of 0.02 in ln V), and the shape and atoms relaxed, in the same magnetic order, the pressure changes by +2.15 and −1.97 GPa, which is a bulk modulus of 103 GPa. Each 1% of volume changes a by 0.32% and c by 0.36%.", "The integral of the spin density's size, which is 0.19 μB per atom, changes by −0.16% when squeezed and by +0.17% when stretched, so d ln m/d ln V is 0.08. The net moment doesn't change.", "The remaining notes are on the crystal's structure and ground state.", "The magnetic order is undecided, since the lowest states are too close to rank with confidence.", "A distortion to a lower symmetry strains the crystal by up to 0.8% and shifts atoms by up to 0.04 Å, which is averaged out in the structure that is given.", "The ground state leaves out spin–orbit coupling, which is strong on Rh, and can change or remove the moments, and with them the order and any gap."]}, "run_times": {"this_property": ["r²SCAN relaxation in a fixed cell, 7 runs (88 atoms, 72 k-points, spin-polarised): from 2.4 min (2 steps) to 23 min (6 steps) on 16 vCPUs, summing to 84 min."]}}